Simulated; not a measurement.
{"title": "GaCl₃(g) + H* → GaCl₂* + HCl(g), at a surface Si atom on H-covered Si(001)-2×1", "sort": "exchange with a surface group", "process": "epitaxy on Si from the vapour, or its doping, pretreatment or contamination", "equation": "GaCl₃(g) + H* → GaCl₂* + HCl(g)", "surface": "H-covered Si(001)-2×1: rows of dimers, eight to a cell. Each dangling bond bears H. The site is a surface Si atom. In the equation, * marks a group on the surface.", "molecules": ["gallium trichloride"], "series": [{"series": "exchange with a surface group, as the reaction changes (crystal: Si; face: (001)-2×1; cover of the other sites: H; at a surface Si atom)", "what_changes": "the reaction", "here": "GaCl₃(g) + H* → GaCl₂* + HCl(g)"}, {"series": "exchange with a surface group, as the crystal changes (reaction: GaCl₃(g) + H* → GaCl₂* + HCl(g); face: (001)-2×1; cover of the other sites: H)", "what_changes": "the crystal", "here": "Si, at a surface Si atom"}, {"series": "exchange with a surface group, as the face changes (reaction: GaCl₃(g) + H* → GaCl₂* + HCl(g); crystal: Si; cover of the other sites: H; at a surface Si atom)", "what_changes": "the face", "here": "(001)-2×1"}, {"series": "exchange with a surface group, as the site's atoms change (reaction: GaCl₃(g) + H* → GaCl₂* + HCl(g); crystal: Si; face: (001)-2×1; cover of the other sites: H)", "what_changes": "the site's atoms", "here": "at a surface Si atom"}], "method": {"slab": "The slab has 7 atomic layers, and was built at the bulk's r²SCAN+rVV10 lattice constants. Its lowest two layers are held, as is the underside's ending of H. The top's reconstruction and cover were chosen, and weren't tested against others. For this record DFT relaxed all but the 64 held atoms of the slab's 160 (Si₁₁₂H₄₈), in a periodic cell of 15.37 by 15.37 Å at 90° (2.36 nm²) that is 25 Å high.", "dft": "Plane-wave PAW DFT in our DFT code, with a cutoff of 510 eV (around which the plane waves fade out), the single k-point (0.25, 0.25), Gaussian smearing of 0.02 eV and a dipole correction. Each gas is one molecule in a box, at the same cutoff. Structures were converged on r²SCAN+rVV10's own forces, to 0.03 eV/Å unless a doubt says otherwise, by our optimiser, in which a learned potential only chooses the next point. Each energy is then a single point with a search for lower electronic states, magnetic ones included. The values in HSE06-D3(BJ), rev-vdW-DF2, RPBE and ωB97M-V are such single points on r²SCAN+rVV10's structures, and not those methods' own minima or saddles. RPBE has no dispersion term, so can put a state that dispersion binds, as it does a large adsorbed molecule, far too high.", "search": "Paths were searched with the potential PET-MAD (PET-MAD-S 1.6, learned from r²SCAN without spin), with D3(BJ) added. From 1 choice of reacting atoms it relaxed 102 poses with the bonds half made, tried to climb from 8 of them to saddles, and drove the bonds from 10 other starts, and found 18 paths, repeats included. 2 of the lowest paths were then tried in DFT. The record gives one that runs downhill from the gas if there is one, and otherwise the lowest, preferring those without side reactions. Each saddle has a negative curvature in DFT, and was followed down on both sides. A lower path, or another reaction altogether, may exist. Any barrier between the gas and the path's start wasn't searched for in DFT.", "clusters": "A value “on a cluster” is the slab's in ωB97M-V, plus the named method's less ωB97M-V's on H10Cl3GaSi4, which is cut from each structure around the reacting atoms, with H on its 8 cut bonds. A gas is its own cluster. Those runs are our DFT code's, all-electron and scalar-relativistic, with the functionals in x2c-TZVPPall with added diffuse functions, and with no counterpoise correction. CCSD(T) is on restricted Hartree–Fock orbitals, with a frozen core and frozen natural orbitals, in x2c-TZVPPall, and MP2 adds the step to x2c-QZVPPall with diffuse functions, without extrapolating. Whatever the cluster leaves out, such as most of a molecule's binding by dispersion, stays the hybrid's. As a test of the cut, the change from r²SCAN+rVV10 to ωB97M-V in the barrier differs by 0.01 eV between cluster and slab, or 1% of that value.", "zero_point_terms": "They are harmonic, from the vibrations of 10 atoms at and around the reacting bonds, with all the others held. Each is for r²SCAN+rVV10's own states, and needn't suit a method whose value is between others.", "warnings": "The optimiser's points go through the program's interface for dynamics, which can warn of a trajectory's energy whenever the search jumps to an unrelated structure. A real change of electronic state at a given structure shows against its single point, and is then listed as a doubt."}, "known_errors": ["This sort of step hasn't been checked against measurements. Where 17 of our saddles' energies from the gas were set against experiments, mostly for small molecules on silicon and metals, r²SCAN+rVV10 was off by 0.38 eV on average (70% of their mean size), and too low in 16. On the same structures the error was 0.30 eV (55%) in rev-vdW-DF2, 0.28 eV (51%) in RPBE.", "In 94 random steps of this kind, a second search with two to four times the tries found a path more than 0.1 eV lower, or one with no barrier, in 6, where barriers averaged 1.0 eV. Six slower ones hadn't ended, and neither search can find a mechanism that wasn't among its routes.", "On our structures, mostly of non-metals, VASP's single points repeated 133 of r²SCAN+rVV10's barriers to 0.008 eV on average (1% of their mean size), and 159 reaction energies to 0.012 eV (1%). A finer k-mesh moved such values by under 0.01 eV on average (under 1%), and by 0.17 eV at most.", "Energies are electronic ones, extrapolated to no smearing, with no zero-point, thermal or entropy terms and no spin–orbit coupling. They hold for this slab and coverage, and the slab's size wasn't varied for this case."], "reacting_bonds": {"site_and_mechanism": "the two bonds swap partners", "bonds_to_form": ["Ga161–Si11", "Cl162–H159"], "bonds_to_break": ["Si11–H159"], "bonds_free_to_break_or_stay": ["Ga161–Cl162"]}, "outcome": "One saddle was found on the path.", "values": [{"quantity": "barrier", "definition": "The energy of the saddle less that of the path's start.", "eV": {"r²SCAN+rVV10": 1.19, "CCSD(T) on a cluster": 1.47, "HSE06-D3(BJ)": 1.2, "rev-vdW-DF2": 1.12, "RPBE": 1.26, "ωB97M-V": 1.49}, "agreement": "The slab's 4 methods with dispersion span 0.37 eV, or 31% of r²SCAN+rVV10's value.", "zero_point_term_to_add_eV": {"r²SCAN+rVV10": -0.1}}, {"quantity": "saddle's energy from the gas", "definition": "The energy of the saddle less that of the reactants apart. It's negative where the saddle lies below the gas's level.", "eV": {"r²SCAN+rVV10": 0.53, "CCSD(T) on a cluster": 0.82, "HSE06-D3(BJ)": 0.4, "rev-vdW-DF2": 0.52, "RPBE": 1.39, "ωB97M-V": 0.82}, "agreement": "The slab's 4 methods with dispersion agree on the sign, and span 0.42 eV, or 79% of r²SCAN+rVV10's value. RPBE, without dispersion, has the same sign as r²SCAN+rVV10.", "zero_point_term_to_add_eV": {"r²SCAN+rVV10": -0.09}}, {"quantity": "reverse barrier", "definition": "The energy of the saddle less that of the path's end.", "eV": {"r²SCAN+rVV10": 0.72, "CCSD(T) on a cluster": 0.98, "HSE06-D3(BJ)": 0.81, "rev-vdW-DF2": 0.74, "RPBE": 0.79, "ωB97M-V": 1.0}, "agreement": "The slab's 4 methods with dispersion span 0.28 eV, or 39% of r²SCAN+rVV10's value.", "zero_point_term_to_add_eV": {"r²SCAN+rVV10": -0.1}}, {"quantity": "largest rise", "definition": "Each method's own largest rise from one state to a later one, between the reactants and the products, among the states that it calculated. In r²SCAN+rVV10 it's from the path's start to the saddle.", "eV": {"r²SCAN+rVV10": 1.19, "CCSD(T) on a cluster": 1.47, "HSE06-D3(BJ)": 1.2, "rev-vdW-DF2": 1.12, "RPBE": 1.39, "ωB97M-V": 1.49}, "agreement": "The slab's 4 methods with dispersion span 0.37 eV, or 31% of r²SCAN+rVV10's value.", "zero_point_term_to_add_eV": {"r²SCAN+rVV10": -0.1}}, {"quantity": "adsorption energy", "definition": "The energy of the path's start less that of the reactants apart. It's negative where the gas binds, before it reacts. Only places near the reacting sites were searched.", "eV": {"r²SCAN+rVV10": -0.66, "CCSD(T) on a cluster": -0.66, "HSE06-D3(BJ)": -0.8, "rev-vdW-DF2": -0.6, "RPBE": 0.13, "ωB97M-V": -0.66}, "agreement": "The slab's 4 methods with dispersion agree on the sign, and span 0.20 eV, or 30% of r²SCAN+rVV10's value. RPBE, without dispersion, has the opposite sign to r²SCAN+rVV10.", "zero_point_term_to_add_eV": {"r²SCAN+rVV10": 0.01}}, {"quantity": "reaction energy", "definition": "The energy of the products apart less that of the reactants apart. It's negative where the step releases energy. The surface after was relaxed from this path's end, and may not be in its lowest form.", "eV": {"r²SCAN+rVV10": 0.21, "CCSD(T) on a cluster": 0.16, "HSE06-D3(BJ)": -0.01, "rev-vdW-DF2": 0.1, "RPBE": 0.42, "ωB97M-V": 0.18}, "agreement": "The slab's 4 methods with dispersion lie on both sides of zero, and span 0.22 eV, or 105% of r²SCAN+rVV10's value. RPBE, without dispersion, has the same sign as r²SCAN+rVV10.", "zero_point_term_to_add_eV": {"r²SCAN+rVV10": -0.04}}, {"quantity": "reaction energy before anything leaves", "definition": "The energy of the path's end less that of the reactants apart.", "eV": {"r²SCAN+rVV10": -0.19, "CCSD(T) on a cluster": -0.17, "HSE06-D3(BJ)": -0.41, "rev-vdW-DF2": -0.22, "RPBE": 0.6, "ωB97M-V": -0.18}, "agreement": "The slab's 4 methods with dispersion agree on the sign, and span 0.23 eV, or 121% of r²SCAN+rVV10's value. RPBE, without dispersion, has the opposite sign to r²SCAN+rVV10.", "zero_point_term_to_add_eV": {"r²SCAN+rVV10": 0.01}}, {"quantity": "desorption energy of what leaves", "definition": "The energy of the products apart less that of the path's end. It includes the surface's relaxation afterwards, and no barrier to it was searched for.", "eV": {"r²SCAN+rVV10": 0.39, "CCSD(T) on a cluster": 0.33, "HSE06-D3(BJ)": 0.39, "rev-vdW-DF2": 0.31, "RPBE": -0.18, "ωB97M-V": 0.36}, "agreement": "The slab's 4 methods with dispersion agree on the sign, and span 0.08 eV, or 21% of r²SCAN+rVV10's value. RPBE, without dispersion, has the opposite sign to r²SCAN+rVV10.", "zero_point_term_to_add_eV": {"r²SCAN+rVV10": -0.05}}], "rate_constants": {"about": "log₁₀ of rates in s⁻¹ over one saddle at one site, by harmonic transition-state theory. Each takes its method's energies, and r²SCAN+rVV10's quantum vibrations of the atoms that the zero-point terms cover, with those under 50 cm⁻¹ raised to that. The spread is that of the methods with dispersion. It isn't the whole error, since tunnelling, other paths, anharmonic motion and the other atoms' entropy are left out. None is given where a barrier is too low for the theory, or from a molecule that the method binds by under 3kT. They haven't been checked against measurements, and aren't rates of growth or etching.", "tables": [{"of": "From the gas over the saddle. It's for a free site and an ideal gas at 1 Torr, and holds while adsorbed molecules mostly desorb again. None is given where they would mostly fill the site.", "rates": [{"celsius": 400, "log10_per_second": {"r²SCAN+rVV10": -1.9, "CCSD(T) on a cluster": -4.0, "HSE06-D3(BJ)": -1.0, "rev-vdW-DF2": -1.9, "RPBE": -8.3, "ωB97M-V": -4.1}, "spread_in_decades": 3.1}, {"celsius": 600, "log10_per_second": {"r²SCAN+rVV10": -0.9, "CCSD(T) on a cluster": -2.5, "HSE06-D3(BJ)": -0.1, "rev-vdW-DF2": -0.8, "RPBE": -5.8, "ωB97M-V": -2.6}, "spread_in_decades": 2.5}, {"celsius": 800, "log10_per_second": {"r²SCAN+rVV10": -0.2, "CCSD(T) on a cluster": -1.5, "HSE06-D3(BJ)": 0.4, "rev-vdW-DF2": -0.2, "RPBE": -4.2, "ωB97M-V": -1.6}, "spread_in_decades": 2.0}, {"celsius": 1000, "log10_per_second": {"r²SCAN+rVV10": 0.3, "CCSD(T) on a cluster": -0.8, "HSE06-D3(BJ)": 0.8, "rev-vdW-DF2": 0.3, "RPBE": -3.1, "ωB97M-V": -0.8}, "spread_in_decades": 1.6}]}, {"of": "From the path's start over the saddle. The molecule can desorb instead, so this doesn't rank gases by how readily they react.", "rates": [{"celsius": 400, "log10_per_second": {"r²SCAN+rVV10": 4.6, "CCSD(T) on a cluster": 2.5, "HSE06-D3(BJ)": 4.5, "rev-vdW-DF2": 5.1, "RPBE": null, "ωB97M-V": 2.4}, "spread_in_decades": 2.7}, {"celsius": 600, "log10_per_second": {"r²SCAN+rVV10": 6.5, "CCSD(T) on a cluster": 4.9, "HSE06-D3(BJ)": 6.5, "rev-vdW-DF2": 7.0, "RPBE": null, "ωB97M-V": 4.8}, "spread_in_decades": 2.2}, {"celsius": 800, "log10_per_second": {"r²SCAN+rVV10": 7.8, "CCSD(T) on a cluster": 6.5, "HSE06-D3(BJ)": 7.7, "rev-vdW-DF2": 8.1, "RPBE": null, "ωB97M-V": 6.4}, "spread_in_decades": 1.7}, {"celsius": 1000, "log10_per_second": {"r²SCAN+rVV10": 8.6, "CCSD(T) on a cluster": 7.5, "HSE06-D3(BJ)": 8.6, "rev-vdW-DF2": 8.9, "RPBE": null, "ωB97M-V": 7.5}, "spread_in_decades": 1.4}]}, {"of": "Backwards from the path's end over the saddle. The molecule can desorb instead, so this doesn't rank gases by how readily they react.", "rates": [{"celsius": 400, "log10_per_second": {"r²SCAN+rVV10": 7.9, "CCSD(T) on a cluster": 5.9, "HSE06-D3(BJ)": 7.2, "rev-vdW-DF2": 7.7, "RPBE": null, "ωB97M-V": 5.8}, "spread_in_decades": 2.1}, {"celsius": 600, "log10_per_second": {"r²SCAN+rVV10": 9.0, "CCSD(T) on a cluster": 7.5, "HSE06-D3(BJ)": 8.5, "rev-vdW-DF2": 8.9, "RPBE": null, "ωB97M-V": 7.4}, "spread_in_decades": 1.6}, {"celsius": 800, "log10_per_second": {"r²SCAN+rVV10": 9.7, "CCSD(T) on a cluster": null, "HSE06-D3(BJ)": 9.3, "rev-vdW-DF2": null, "RPBE": null, "ωB97M-V": 8.4}}, {"celsius": 1000, "log10_per_second": {"r²SCAN+rVV10": 10.2, "CCSD(T) on a cluster": null, "HSE06-D3(BJ)": 9.8, "rev-vdW-DF2": null, "RPBE": null, "ωB97M-V": null}}]}]}, "states": {"about": "All of these are r²SCAN+rVV10's, unless a key names another method. An atom's number is its place in the cell, and a bonded neighbour is any atom within about 1.3 times the sum of the covalent radii, which at a saddle can be a mere contact. Energies count from the surface before the step, with any arriving gas far away. An imaginary wavenumber is from DFT's curvature along a direction that the optimiser's model gave, so its size is a lower limit. Stiff vibrations are the harmonic ones above 1300 cm⁻¹, of the atoms around the reacting bonds alone. Bader's charges are left out where their basins were doubtful, and on a slab with covalent bonds between like atoms, where their signs can mislead. Löwdin's are on another scale, and are too positive by the electrons that their orbitals miss, as their mean shows. A slab's gap and edges are those of the whole thin slab at its k-points, surface states and underside included, so they aren't the material's own. Those points omit Γ, so they can overstate even the slab's gap, and serve only to compare states. Where a molecule has no bound empty level, its LUMO is a state of its box. The dipole is the whole cell's, and is positive where its positive end is on top.", "in_order": [{"state": "the surface before the step", "is": "a minimum", "lengths_Å": {"Si11–H159": 1.49}, "stiff_vibrations_per_cm": [2154, 2161], "bonded_neighbours_Å": {"Si11": "H159 1.49, Si27 2.36, Si23 2.36, Si12 2.41", "H159": "Si11 1.49"}, "loewdin_charges_e": {"Si11": 0.15, "H159": -0.04, "mean of all atoms": 0.04}, "gap_eV": {"r²SCAN+rVV10": 1.98, "HSE06-D3(BJ)": 2.43}, "band_edges_from_the_vacuum_eV": {"r²SCAN+rVV10": {"highest_filled": -5.37, "lowest_empty": -3.4}, "HSE06-D3(BJ)": {"highest_filled": -5.62, "lowest_empty": -3.19}}, "dipole_e_Å": 0.21}, {"state": "the arriving gas", "is": "a molecule of GaCl₃", "lengths_Å": {"Ga161–Cl162": 2.1}, "bonded_neighbours_Å": {"Ga161": "Cl162 2.10, Cl163 2.10, Cl164 2.10", "Cl162": "Ga161 2.10"}, "loewdin_charges_e": {"Ga161": 0.85, "Cl162": -0.21, "mean of all atoms": 0.05}, "homo_lumo_gap_eV": {"r²SCAN+rVV10": 5.66, "HSE06-D3(BJ)": 6.6}}, {"state": "the path's start", "is": "a minimum", "energy_eV": -0.66, "lengths_Å": {"Ga161–Si11": 3.21, "Cl162–H159": 2.92, "Si11–H159": 1.55, "Ga161–Cl162": 2.13}, "stiff_vibrations_per_cm": [1941, 2184], "bonded_neighbours_Å": {"Si11": "H159 1.55, Si27 2.35, Si23 2.35, Si12 2.40", "H159": "Si11 1.55, Ga161 1.82", "Ga161": "H159 1.82, Cl162 2.13, Cl163 2.14, Cl164 2.14", "Cl162": "Ga161 2.13"}, "loewdin_charges_e": {"Si11": 0.23, "H159": -0.11, "Ga161": 0.75, "Cl162": -0.25, "mean of all atoms": 0.04}, "gap_eV": {"r²SCAN+rVV10": 1.95, "HSE06-D3(BJ)": 2.41}, "dipole_e_Å": -0.32, "other_bonds_since_the_reactants": "H159–Ga161 formed"}, {"state": "the saddle", "is": "a saddle", "energy_eV": 0.53, "lengths_Å": {"Ga161–Si11": 2.49, "Cl162–H159": 1.61, "Si11–H159": 1.9, "Ga161–Cl162": 2.4}, "angles_deg": {"H159–Si11–Ga161": 49, "Cl162–Ga161–Si11": 91, "Si11–H159–Cl162": 168, "Ga161–Cl162–H159": 52}, "imaginary_wavenumber_per_cm": 845, "stiff_vibrations_per_cm": [2178], "bonded_neighbours_Å": {"Si11": "H159 1.90, Si23 2.37, Si27 2.38, Si12 2.40, Ga161 2.49", "H159": "Cl162 1.61, Si11 1.90, Ga161 1.90", "Ga161": "H159 1.90, Cl163 2.13, Cl164 2.15, Cl162 2.40, Si11 2.49", "Cl162": "H159 1.61, Ga161 2.40"}, "loewdin_charges_e": {"Si11": -0.05, "H159": 0.17, "Ga161": 0.61, "Cl162": -0.2, "mean of all atoms": 0.04}, "gap_eV": {"r²SCAN+rVV10": 1.97, "HSE06-D3(BJ)": 2.42}, "dipole_e_Å": -0.26}, {"state": "the path's end", "is": "a minimum", "energy_eV": -0.19, "lengths_Å": {"Ga161–Si11": 2.37, "Cl162–H159": 1.31, "Si11–H159": 3.77, "Ga161–Cl162": 2.67}, "stiff_vibrations_per_cm": [2168, 2498], "bonded_neighbours_Å": {"Si11": "Si23 2.36, Si27 2.36, Si12 2.40, Ga161 2.37", "H159": "Cl162 1.31", "Ga161": "Cl163 2.15, Cl164 2.17, Cl162 2.67, Si11 2.37", "Cl162": "H159 1.31, Ga161 2.67"}, "loewdin_charges_e": {"Si11": -0.04, "H159": 0.26, "Ga161": 0.51, "Cl162": -0.04, "mean of all atoms": 0.04}, "gap_eV": {"r²SCAN+rVV10": 1.97, "HSE06-D3(BJ)": 2.42}, "dipole_e_Å": -0.3}, {"state": "the surface after the step", "is": "a minimum", "lengths_Å": {"Ga161–Si11": 2.36}, "stiff_vibrations_per_cm": [2161], "bonded_neighbours_Å": {"Si11": "Si23 2.35, Si27 2.36, Si12 2.41, Ga161 2.36", "Ga161": "Cl163 2.14, Cl164 2.15, Si11 2.36"}, "loewdin_charges_e": {"Si11": -0.04, "Ga161": 0.57, "mean of all atoms": 0.04}, "gap_eV": {"r²SCAN+rVV10": 1.97, "HSE06-D3(BJ)": 2.43}, "band_edges_from_the_vacuum_eV": {"r²SCAN+rVV10": {"highest_filled": -5.7, "lowest_empty": -3.73}, "HSE06-D3(BJ)": {"highest_filled": -5.95, "lowest_empty": -3.53}}, "dipole_e_Å": -0.22}, {"state": "the leaving gas", "is": "a molecule of HCl", "lengths_Å": {"Cl162–H159": 1.28}, "stiff_vibrations_per_cm": [2972], "bonded_neighbours_Å": {"H159": "Cl162 1.28", "Cl162": "H159 1.28"}, "loewdin_charges_e": {"H159": 0.28, "Cl162": -0.19, "mean of all atoms": 0.05}, "homo_lumo_gap_eV": {"r²SCAN+rVV10": 7.77, "HSE06-D3(BJ)": 8.29}}]}, "structures": {"about": "Positions in Å of the reacting groups and the atoms that hold them, with the vacuum along +z. The slab is periodic in its plane, so two bonded atoms may be printed a cell apart. The minima and saddles are r²SCAN+rVV10's.", "the path's start": "Si11 8.46 7.70 14.86; Si12 10.86 7.70 14.98; Si23 7.78 5.72 13.79; Si27 7.79 9.64 13.73; H159 7.91 7.85 16.30; Ga161 7.56 6.98 17.85; Cl162 7.29 8.74 19.00; Cl163 9.36 5.86 18.13; Cl164 5.82 5.86 17.31", "the saddle": "Si11 8.44 7.67 14.94; Si12 10.84 7.69 14.99; Si23 7.79 5.74 13.75; Si27 7.79 9.63 13.76; H159 7.56 8.62 16.33; Ga161 7.57 6.90 17.14; Cl162 6.85 9.13 17.68; Cl163 9.09 6.25 18.49; Cl164 5.76 5.76 17.07", "the path's end": "Si11 8.42 7.67 14.96; Si12 10.83 7.68 14.98; Si23 7.80 5.75 13.75; Si27 7.80 9.60 13.76; H159 6.79 10.49 16.85; Ga161 7.53 7.51 17.15; Cl162 5.88 9.61 17.19; Cl163 8.64 8.04 18.91; Cl164 5.93 6.09 17.51"}, "run_times": ["relaxations with the learned potential PET-MAD and D3(BJ) (160 atoms): 26 s on 8 vCPUs (AMD EPYC).", "search for the step's paths with the learned potential PET-MAD and D3(BJ) (164 atoms): 1,082 s on 16 vCPUs (AMD EPYC).", "r²SCAN+rVV10 relaxation in our DFT code, with the learned potential PET-MAD choosing the steps, 3 runs (160 to 164 atoms): 40 to 169 s each on 16 vCPUs (AMD EPYC, Intel Xeon).", "r²SCAN+rVV10 single point in our DFT code, with a search for lower electronic states, 6 runs (160 to 164 atoms): 107 to 757 s each on 16 vCPUs (AMD EPYC, Intel Xeon).", "r²SCAN+rVV10 relaxation of a molecule in our DFT code, with the learned potential PET-MAD choosing the steps, 2 runs (2 to 4 atoms): 15 to 46 s each on 8 vCPUs (AMD EPYC, Intel Xeon).", "r²SCAN+rVV10 single point of a molecule in our DFT code, with a search for lower electronic states, 2 runs (2 to 4 atoms): 17 to 51 s each on 8 vCPUs (AMD EPYC, Intel Xeon).", "r²SCAN+rVV10 search for saddles and their ends in our DFT code, with the learned potential PET-MAD choosing the steps (164 atoms): 657 s on 16 vCPUs (AMD EPYC).", "rev-vdW-DF2 single point of a molecule in our DFT code, with a search for lower electronic states, 2 runs (2 to 4 atoms): 13 to 32 s each on 8 vCPUs (AMD EPYC, Intel Xeon).", "RPBE single point of a molecule in our DFT code, with a search for lower electronic states, 2 runs (2 to 4 atoms): 8 to 19 s each on 8 vCPUs (AMD EPYC, Intel Xeon).", "HSE06-D3(BJ) single point of a molecule in our DFT code, with a search for lower electronic states, 2 runs (2 to 4 atoms): 15 to 28 s each on 8 vCPUs (AMD EPYC, AMD EPYC 9755).", "ωB97M-V single point of a molecule in our DFT code, with a search for lower electronic states, 2 runs (2 to 4 atoms): 29 to 86 s each on 8 vCPUs (AMD EPYC, Intel Xeon).", "rev-vdW-DF2 single point in our DFT code, with a search for lower electronic states (160 atoms): 52 s on 16 vCPUs (AMD EPYC).", "RPBE single point in our DFT code, with a search for lower electronic states (160 atoms): 42 s on 16 vCPUs (AMD EPYC).", "HSE06-D3(BJ) single point in our DFT code, with a search for lower electronic states (160 atoms): 21 s on one H200.", "ωB97M-V single point in our DFT code, with a search for lower electronic states (160 atoms): 59 s on one H100.", "rev-vdW-DF2 single points on 4 structures in our DFT code, with a search for lower electronic states (164 atoms): 310 s on 16 vCPUs (AMD EPYC).", "RPBE single points on 4 structures in our DFT code, with a search for lower electronic states (164 atoms): 403 s on 16 vCPUs (Intel Xeon).", "HSE06-D3(BJ) single points on 4 structures in our DFT code, with a search for lower electronic states (164 atoms): 5,037 s on 16 vCPUs (Intel Xeon).", "a run of our DFT code that needed more memory (162 atoms): 2,828 s on 16 vCPUs (Intel Xeon).", "ωB97M-V single points on 4 structures in our DFT code, with a search for lower electronic states (164 atoms): 8,991 s on 32 vCPUs (Intel Xeon).", "r²SCAN+rVV10 force constants by finite differences in our DFT code, 5 runs (160 to 164 atoms): 325 to 1,133 s each on 16 vCPUs (AMD EPYC, Intel Xeon 6975P-C).", "r²SCAN+rVV10 force constants by finite differences in our DFT code, 2 runs (2 to 4 atoms): 50 to 51 s each on 8 vCPUs (AMD EPYC, AMD EPYC 9755).", "single points of a molecule or a capped cluster in HSE06-D3(BJ), ωB97M-V, r²SCAN+rVV10, in a triple-zeta basis, in our DFT code, 7 runs (2 to 18 atoms): 5 to 53 s each on 8 vCPUs (AMD EPYC, Intel Xeon).", "CCSD(T) of a molecule or a capped cluster in a triple-zeta basis, with MP2 in a quadruple-zeta one, in our DFT code, 3 runs (2 to 14 atoms): 7 to 37 s each on 8 vCPUs (AMD EPYC, Intel Xeon).", "CCSD(T) of a molecule or a capped cluster in a triple-zeta basis, with MP2 in a quadruple-zeta one, in our DFT code, 4 runs (16 to 18 atoms): 64 to 273 s each on 16 vCPUs (AMD EPYC, Intel Xeon 6975P-C)."]}